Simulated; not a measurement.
{"formula": "InSnVF6", "space_group": "P1", "property": "refractive index and optical absorption", "method": {"name": "r²SCAN+U+rVV10 by independent particles, moved to HSE06's gap, without excitons, local fields, phonons or spin–orbit coupling", "program": "dft", "known_error": "We have no test on magnets, and in our tests on 54 other crystals with direct gaps over 1.2 eV, it missed the refractive index measured below the gap by 3% on average."}, "notes": ["In a magnet one shift for all transitions is crude, and those within an ion's own shell, which colour many such crystals, are missing. Local fields would lower the index and the absorption most for light polarised perpendicular to its layers. In our tests on four layered semiconductors, that index less the one within the layers was 0.2 to 0.6 too high, so a large birefringence may be half the real one, and a small one many times too small or of the wrong sign.", "The onsets share the error of HSE06's gap. In our tests on 44 magnetic insulators of 3d metals, HSE06 missed the measured gap, mostly an edge of absorption, by 0.7 eV on average, and was usually too wide.", "Coordinates of k are in the reciprocal axes of the conventional cell.", "The remaining notes are on the crystal's structure and ground state.", "In our tests on five chlorides and bromides, the gap in r²SCAN with a U was up to 1.5 eV too narrow. We have tested no fluoride, whose gap may be several eV too narrow.", "r²SCAN+U+rVV10 can choose the wrong magnetic order, or give one to a crystal that really has none."], "caution": "The crystal's structure or ground state is in some doubt; see the notes after the results.", "structure": {"cell": {"a": 4.821, "b": 5.713, "c": 5.623, "alpha": 114.36, "beta": 88.95, "gamma": 91.22}, "sites": [["In", "1a", 0, 0, 0], ["Sn", "1a", 0.4684, 0.331, 0.6518], ["V", "1a", 0.5683, 0.6702, 0.3449], ["F", "1a", 0.2888, 0.8154, 0.2246], ["F", "1a", 0.3854, 0.7736, 0.6814], ["F", "1a", 0.3785, 0.3293, 0.2545], ["F", "1a", 0.7585, 0.0163, 0.4694], ["F", "1a", 0.7595, 0.5447, 0.016], ["F", "1a", 0.808, 0.5083, 0.514]], "relaxed_in": "r²SCAN+U+rVV10 (U = 1 eV on V)", "starting_structure": "a calculated one from the Alexandria database"}, "values": {"refractive_index_at_long_wavelengths": 1.8, "electronic_permittivity": 3.26, "refractive_index_at_589_nm": 1.85, "refractive_index_at_589_nm_by_polarisation": {"at 47° from a": 1.81, "at 43° from a": 1.85, "at 23° from c": 1.9}, "birefringence_at_long_wavelengths": 0.073, "birefringence_at_589_nm": 0.082, "abbe_number": 21, "onset_of_direct_absorption_at_1_per_μm_eV": 3.1, "onset_above_band_gap_eV": 0.1, "onset_of_direct_absorption_at_10_per_μm_eV": 4.73, "direct_absorption_at_589_nm_per_μm": 0, "efficiency_of_an_ideal_solar_cell_0.5_μm_thick_by_direct_absorption_percent": 2.6}, "ground_state": {"method": "r²SCAN+U+rVV10", "program": "dft", "energy_above_hull_meV_per_atom": 80, "magnetic_order": "ferromagnetic", "kind_of_order_is_decided_in_this_method": false}, "notes_on_the_results": {"notes": ["Every transition is moved up by 1.38 eV, which makes the least direct gap 3.08 eV, as in HSE06. The band gap in HSE06 is 3.00 eV, and without phonons nothing is absorbed between the two.", "The transition across r²SCAN+U+rVV10's least direct gap, at a point near k = (0.19, −0.4, 0.26), is weak: its Kane energy 2|p|²/m is 0.02 eV, as a mean over polarisations. The first transition at that point whose mean Kane energy is 1 eV or more lies 2.89 eV higher.", "The polarisations' onsets lie close together: their spread, from where one reaches 1 per μm to where all do, is 0.06 eV.", "Up to 10 eV, the mean ε₂, smoothed, has 5 peaks, of which the lowest in energy and the most prominent are 0.24 at 3.2 eV, 3.5 at 5.7 eV, 3.9 at 6.8 eV and 3.7 at 8.0 eV.", "Sunlight (AM1.5G) offers 1.9 mA/cm² above the band gap of 3.00 eV, of which a film 500 nm thick on a mirror, with no reflection at its front, absorbs 1.1 by direct transitions. With only the radiative loss of a perfect absorber with that gap, a film's efficiency would be 2.6%.", "The remaining notes are on the crystal's structure and ground state.", "The crystal's relaxation moved far from the starting structure.", "The magnetic order is undecided, since the lowest states are too close to rank with confidence.", "The gap depends on the order: in r²SCAN+U+rVV10 and on the same k-points, another state, with opposed spins and no net moment, has a gap that is 0.08 eV wider."]}, "run_times": {"this_property": ["HSE06 single point with band energies (9 atoms, 60 k-points, bands at 9 k-points, spin-polarised): 70 s on 16 vCPUs (AMD EPYC).", "r²SCAN+U+rVV10 single point with independent-particle optics, 2 runs (9 atoms, 288 k-points, spin-polarised): 75 s (1 k-point for the optics, 19 empty bands) and 5.9 min (35 empty bands) on 16 vCPUs (AMD EPYC).", "Together these used 2.2 vCPU-hours."]}}